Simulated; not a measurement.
{"formula": "RbLiPuO3", "space_group": "P2_1/m", "property": "band gap", "method": {"name": "HSE06, without phonons or spin–orbit coupling", "program": "dft", "known_error": "We have no test on such magnets, and in our tests on four magnetic dioxides of actinides HSE06 missed the measured gap by 0.3 eV on average."}, "notes": ["The least direct gap is taken within one spin.", "HSE06's band edges were sought on its k-mesh, at points where the ground state's bands lie at or near their edges, and where its own levels pointed to a narrower gap. So a place that symmetry doesn't fix is usually taken from those bands, and is only rough.", "Spin–orbit coupling, which is left out, splits a partly filled f shell, and may change this gap markedly.", "Coordinates of k are in the reciprocal axes of the conventional cell.", "The remaining notes are on the crystal's structure and ground state.", "A partly filled 5f shell has several states in r²SCAN, and a calculation can end in one that is up to 0.1 eV per atom above the lowest, with another gap and another ranking of the magnetic orders.", "r²SCAN puts the filled 5f levels of plutonium too high and the empty ones too low, so the real gap may be much wider than r²SCAN's, as it was by 1.5 to 2 eV in our tests of three dioxides.", "r²SCAN can choose the wrong magnetic order, or give one to a crystal that really has none."], "caution": "The crystal's structure or ground state is in some doubt; see the notes after the results.", "structure": {"cell": {"a": 7.743, "b": 3.559, "c": 7.709, "beta": 107.8}, "sites": [["Rb", "2e", 0.245, 0.25, 0.2909], ["Li", "2e", 0.906, 0.25, 0.4286], ["Pu", "2e", 0.3411, 0.25, 0.8205], ["O", "2e", 0.0603, 0.25, 0.6729], ["O", "2e", 0.6436, 0.25, 0.3497], ["O", "2e", 0.6419, 0.25, 0.9775]], "relaxed_in": "r²SCAN", "starting_structure": "a calculated one from the Alexandria database"}, "values": {"band_gap_eV": 2.67, "gap_type": "indirect", "valence_top_at": "zone-boundary point k = (0, 0, 0.5)", "conduction_bottom_at": "near k = (0.5, 0.24, −0.5)", "least_direct_gap_eV": 2.88, "least_direct_gap_at": "zone-boundary point k = (0, 0, 0.5)", "band_gap_with_spin_orbit_eV": null}, "ground_state": {"method": "r²SCAN", "program": "dft", "energy_above_hull_meV_per_atom": 19, "band_gap_eV": 0.8, "band_gap_with_spin_orbit_eV": 0.69, "magnetic_order": "ferromagnetic", "kind_of_order_is_decided_in_this_method": false}, "notes_on_the_results": {"notes": ["Both edges belong to the majority spin.", "HSE06 with spin–orbit coupling isn't set up here for magnets. The change that the coupling makes in r²SCAN would leave a gap of 2.57 eV, but what it does to this partly filled shell there needn't hold in HSE06.", "The remaining notes are on the crystal's structure and ground state.", "The ground state's moments on plutonium are the spins alone, without the orbital moments that spin–orbit coupling brings. The real moments on plutonium, and their order, may be quite different, or they may vanish.", "The magnetic order is undecided, since the lowest states are too close to rank with confidence."]}, "run_times": {"this_property": ["HSE06 single point with band energies, 2 runs (12 atoms, 48 k-points, bands at 8 k-points, spin-polarised): 2.5 to 5.3 min each on 16 vCPUs.", "PBEsol+U single point, 2 runs (12 atoms, 12 k-points, spin-polarised): 6 to 10 s each on 4 vCPUs.", "PBEsol+U search for the lowest filling of the orbitals (12 atoms, 12 k-points, spin-polarised, light settings): 33 s on 4 vCPUs (Intel Xeon).", "Together these used 2.1 vCPU-hours."]}}